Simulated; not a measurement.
{"formula": "Pb3(PO4)2", "space_group": "R-3m", "property": "electric field gradients and quadrupole couplings", "method": {"name": "r²SCAN+rVV10", "program": "dft", "known_error": "In our tests on 74 crystals, 83 quadrupole couplings of various elements lay typically 10% from the measured ones, and within 25% four times in five, though small ones can be far off."}, "notes": ["The gradients are for atoms at rest. Vzz is the tensor's principal value of largest size. A coupling is the size of eQVzz/h, for the isotope's tabulated quadrupole moment Q (Stone, IAEA, INDC(NDS)-0833, 2021). A site's number counts its element's sites in the structure's order.", "Spin–orbit coupling is left out, which can move the gradients at and beside Pb. In our tests it moved some heavy elements' by next to nothing, and Bi's in Bi₂Se₃ by over half.", "We haven't compared a gradient at Pb1 and Pb2 with measurement, so the known error doesn't cover it.", "The remaining notes are on the crystal's structure and ground state.", "The gap in r²SCAN+rVV10 is typically 20 to 30% too narrow, by our tests.", "With spin–orbit coupling a gap in r²SCAN+rVV10 is usually too narrow, so it needn't be nearer the real one than the gap without."], "caution": "The crystal's structure or ground state is in some doubt; see the notes after the results.", "structure": {"cell": {"a": 5.454, "c": 20.163}, "sites": [["Pb", "3a", 0, 0, 0], ["Pb", "6c", 0, 0, 0.2111], ["P", "6c", 0, 0, 0.4042], ["O", "6c", 0, 0, 0.3279], ["O", "18h", 0.1542, 0.8458, 0.5698]], "relaxed_in": "r²SCAN+rVV10", "starting_structure": "a calculated one from the Materials Project"}, "values": {"sites": {"Pb1": {"Vzz_1e21_V_per_m2": -19.7, "asymmetry": 0.0}, "Pb2": {"Vzz_1e21_V_per_m2": -8.28, "asymmetry": 0.0}, "P": {"Vzz_1e21_V_per_m2": -0.053, "asymmetry": 0.0}, "O1": {"Vzz_1e21_V_per_m2": 9.72, "asymmetry": 0.0, "Vzz_axis": "along c (towards a neighbouring P)", "isotope": "17O", "quadrupole_coupling_size_MHz": 6.02, "highest_NQR_line_MHz": 1.8}, "O2": {"Vzz_1e21_V_per_m2": 7.12, "asymmetry": 0.37, "Vzz_axis": "towards a neighbouring P", "isotope": "17O", "quadrupole_coupling_size_MHz": 4.41, "highest_NQR_line_MHz": 1.29}}}, "ground_state": {"method": "r²SCAN+rVV10", "program": "dft", "energy_above_hull_meV_per_atom": 5, "magnetic_order": "none"}, "notes_on_the_results": {"notes": ["By Löwdin's projections, O1's p orbital along the axis of Vzz holds 1.53 electrons, and the two across it 1.79 each on average; O2's p orbital along the axis of Vzz holds 1.56 electrons, and the two across it 1.75 each on average. These counts move charge from anions to cations, so they compare only between sites with like neighbours, and to about 0.03 electron. In our tests such counts followed large changes of a gradient, but not always those of about 10%.", "The remaining notes are on the crystal's structure and ground state.", "The crystal's relaxation began in space group C2/m with 13 atoms in the primitive cell, and ended within 0.03 Å of the higher symmetry of space group R-3m.", "The crystal lies 5 meV per atom above another structure of this formula, a measured one (COD 2102242) in space group C2/c."]}, "run_times": {"this_property": ["r²SCAN+rVV10 single point with electric field gradients (13 atoms, 240 k-points): 8 s on 16 vCPUs (AMD EPYC).", "r²SCAN+rVV10 single point (13 atoms, 240 k-points): 10 s on 16 vCPUs (AMD EPYC).", "Together these used 4.8 vCPU-minutes."]}}